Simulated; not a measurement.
{"formula": "Ba2OBr2", "space_group": "Ibam", "property": "Seebeck coefficient against doping and temperature", "of": {"carriers": "holes"}, "method": {"name": "Boltzmann equation at a constant relaxation time, on r²SCAN's bands with spin–orbit coupling and without rVV10", "program": "The DFT code and BoltzTraP2 26.3.1", "known_error": "In our only tests with gaps over 1 eV in r²SCAN, on three oxides and TiCoSb, whose gaps reach 2.2 eV, it fell short of all 14 measured coefficients, typically by a third."}, "notes": ["BoltzTraP2 interpolated the bands from 110 k-points that symmetry leaves distinct, and misses further points near the edges by about 1 meV.", "Each mass is that of one parabolic band with as many holes and the same conductivity or Seebeck coefficient.", "The values without an axis are for grains of all orientations side by side.", "While one sign of carrier conducts, the coefficient depends on how the relaxation time changes with energy, and not on its length. The second set of values has scattering in proportion to the density of states, which in doped crystals missed measurements by more, nearly always falling short, and sometimes had the wrong sign.", "Doping only moves the Fermi level in the static crystal's bands, which is crude at 10²¹ per cm³. Phonon drag and polarons are left out, and whether the crystal can be so doped or so heated isn't calculated.", "The remaining notes are on the crystal's structure and ground state.", "The gap in r²SCAN+rVV10 is typically 20 to 30% too narrow, by our tests."], "caution": "Some of these results are doubtful; see the notes after them.", "values": {"net_doping_per_cm3": [1e+18, 1e+19, 1e+20, 1e+21], "seebeck_coefficient_microvolt_per_K": {"300 K": [694, 496, 298, 117], "600 K": [782, 584, 386, 196], "900 K": [828, 630, 432, 236]}, "seebeck_coefficient_with_scattering_by_density_of_states_microvolt_per_K": {"300 K": [651, 453, 254, 58], "600 K": [726, 527, 329, 134], "900 K": [776, 578, 380, 184]}, "seebeck_coefficient_by_axis_microvolt_per_K": {"a": {"300 K": [685, 486, 288, 97], "600 K": [771, 573, 375, 186], "900 K": [825, 627, 429, 235]}, "b": {"300 K": [711, 513, 316, 138], "600 K": [794, 595, 397, 204], "900 K": [832, 634, 435, 238]}, "c": {"300 K": [708, 510, 314, 145], "600 K": [796, 598, 400, 207], "900 K": [832, 634, 435, 237]}}, "conductivity_over_relaxation_time_1e18_per_ohm_m_s": {"300 K": [0.0073, 0.072, 0.71, 5.8], "600 K": [0.0043, 0.043, 0.42, 3.7], "900 K": [0.0028, 0.028, 0.28, 2.6]}, "conductivity_over_relaxation_time_by_axis_1e18_per_ohm_m_s": {"a": {"300 K": [0.013, 0.13, 1.3, 9.9], "600 K": [0.007, 0.07, 0.69, 5.8], "900 K": [0.0045, 0.045, 0.44, 4.0]}, "b": {"300 K": [0.0009, 0.009, 0.089, 0.81], "600 K": [0.00061, 0.0061, 0.06, 0.55], "900 K": [0.00041, 0.0041, 0.041, 0.38]}, "c": {"300 K": [0.0077, 0.077, 0.76, 6.7], "600 K": [0.0053, 0.053, 0.52, 4.8], "900 K": [0.0036, 0.036, 0.36, 3.4]}}, "fermi_level_below_the_valence_band_top_eV": {"300 K": [-0.16, -0.1, -0.04, 0.04], "600 K": [-0.37, -0.26, -0.14, -0.01], "900 K": [-0.62, -0.44, -0.26, -0.07]}, "conductivity_mass_in_electron_masses": {"300 K": [3.9, 3.9, 4.0, 4.9], "600 K": [6.5, 6.6, 6.6, 7.6], "900 K": [9.9, 9.9, 10, 11]}, "seebeck_mass_in_electron_masses": {"300 K": [4.7, 4.7, 4.7, 4.4], "600 K": [4.7, 4.7, 4.7, 4.6], "900 K": [4.5, 4.5, 4.4, 4.3]}, "highest_power_factor_over_relaxation_time_1e10_W_per_m_K2_s": {"300 K": 9.1, "600 K": 14, "900 K": 14}, "doping_at_that_power_factor_per_cm3": {"300 K": 5e+20, "600 K": 1e+21, "900 K": 1e+21}, "seebeck_coefficient_at_that_power_factor_microvolt_per_K": {"300 K": 172, "600 K": 196, "900 K": 236}, "gap_of_these_bands_eV": 3.52}, "structure": {"cell": {"a": 7.181, "b": 13.111, "c": 6.575}, "sites": [["Ba", "8j", 0.187, 0.099, 0], ["O", "4a", 0, 0, 0.25], ["Br", "8j", 0.1551, 0.3527, 0]], "relaxed_in": "r²SCAN+rVV10", "starting_structure": "a calculated one from the Materials Project"}, "ground_state": {"method": "r²SCAN+rVV10", "program": "dft", "energy_above_hull_meV_per_atom": 0, "magnetic_order": "none"}, "notes_on_the_results": {"notes": ["The bands have a gap of 3.52 eV, against a gap of 3.53 eV without spin–orbit coupling.", "Within 0.3 eV of their top, the valence bands have maxima at the zone-boundary point k = (0.5, 0.5, 0) (one valley), at Γ (one valley, 0.05 eV lower), at a point near k = (0.27, 0.68, 0.22) (4 valleys, 0.12 eV lower), at a point near k = (0.57, 0, 0.2) (2 valleys, 0.18 eV lower) and further off at other points. Here k is in the reciprocal axes of the conventional cell. Valleys with a barrier of under 15 meV between them count as one.", "The highest power factor is sought among the dopings of 10¹⁷ to 10²¹ per cm³ that give the coefficient the carriers' own sign, and leave the Fermi level within 0.5 eV of the gap. At 600 and 900 K it is still rising at one of those limits."]}, "run_times": {"this_property": ["r²SCAN single point, 2 runs (10 atoms): 8 s (32 k-points) and 10 s (128 k-points) on 4 vCPUs (AMD EPYC).", "r²SCAN single point with band energies, 2 runs (10 atoms, 32 k-points): 10 s (bands at 17 k-points) and 19 s (bands at 60 k-points) on 4 vCPUs (AMD EPYC).", "r²SCAN+SOC single point with band energies, 3 runs (10 atoms, 32 k-points): from 14 s (bands at 30 k-points) to 26 s (bands at 87 k-points) on 16 vCPUs (Intel Xeon), summing to 54 s.", "BoltzTraP2, band interpolation and Boltzmann transport (10 atoms, 8 bands, 110 irreducible k-points): 6 s on 4 vCPUs (AMD EPYC).", "BoltzTraP2, band interpolation and search for valleys (10 atoms, 8 bands, 110 irreducible k-points): 2 s on 4 vCPUs (Intel Xeon).", "Together these used 18 vCPU-minutes."]}}